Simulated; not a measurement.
{"formula": "VCr2Mn", "space_group": "F-43m", "property": "optical response and colour of a metal", "method": {"name": "r²SCAN", "program": "dft", "known_error": "In our tests on 21 metals, its reflectance near 633 nm missed the measured one by 4 percentage points in the median, but by 19 to 28 in copper, TiN and AuAl₂, and in an earlier test by 38 in VN."}, "notes": ["The spectrum is that of independent particles, without local fields or spin–orbit coupling. The free electrons' damping isn't calculated, but taken as 0.1 eV. The transitions between bands are smeared by 0.1 eV, and their lifetimes, which would smooth peaks and dips, are left out.", "A reflectance is a flat surface's at normal incidence, and the colour is that of its mirror reflection in daylight. They and ε are means over polarisations. The film is free-standing and has that mean ε, and the sunlight is AM1.5G. The sphere is far smaller than the wavelength, and a value for a range is a mean over photon energy. The dip is the lowest clear local minimum from 390 to 750 nm, and its place is only rough.", "These are the figures of the magnetic order that is given, and can change much with that order. The plasma energy and colour can be far off if the moments are false.", "The lowest plasmon is taken as the first energy at which ε₁ rises through zero with an ε₂ under 2, or under 5 if that zero is sharp. The strongest peak of energy loss can lie far higher. Over 8 eV ε₁ often grazes zero, so the plasmon can be many eV wide, and another zero could have counted. Its energy hasn't been tested against measurement.", "The remaining notes are on the crystal's structure and ground state.", "r²SCAN puts the magnetic metals Cr, Fe and Co too low in energy beside many of their compounds, so one that has been made can seem unstable, most of all where that element is among its competing phases.", "r²SCAN can give a metal moments that are too large, or that the real one lacks, and can choose the wrong order.", "r²SCAN's large moments on Cr made several metals' volumes over 5% too large in our tests."], "structure": {"cell": {"a": 5.944}, "sites": [["V", "4a", 0, 0, 0], ["Cr", "4b", 0.5, 0.5, 0.5], ["Cr", "4c", 0.25, 0.25, 0.25], ["Mn", "4d", 0.75, 0.75, 0.75]], "relaxed_in": "r²SCAN", "starting_structure": "a calculated one from the Open Quantum Materials Database"}, "values": {"unscreened_plasma_energy_of_free_electrons_eV": 2.62, "lowest_plasmon_eV": 9.75, "interband_onset_eV": null, "reflectance_percent": {"450 nm": 54, "550 nm": 57, "633 nm": 54, "650 nm": 53}, "permittivity_at_633_nm": {"ε1": 14, "ε2": 27}, "dip_in_reflectance": {"wavelength_nm": 410, "reflectance_percent": 50}, "interband_ε2": {"0.5 eV": 44, "0.75 eV": 32, "1 eV": 28, "1.25 eV": 24, "1.5 eV": 25, "2 eV": 27, "3 eV": 19, "5 eV": 11}, "colour_CIELAB": {"L*": 80, "a*": -2, "b*": 2, "C*": 3}, "sunlight_absorbed_by_an_opaque_piece_percent": 45, "daylight_through_a_10_nm_film_percent": 15, "absorption_of_a_small_sphere_in_water_um2_per_um3": {"400 to 700 nm": 9.5, "700 to 1350 nm": 3.6}, "mean_interband_ε2_from_800_to_2500_nm": 29}, "ground_state": {"method": "r²SCAN", "program": "dft", "energy_above_hull_meV_per_atom": 30, "magnetic_order": "ferrimagnetic"}, "notes_on_the_results": {"notes": ["The mean ε₁ first rises through zero at 0.40 eV, but with an ε₂ of 58 that is too damped to count as a plasmon. The lowest zero that is sharp, or has little loss, is the plasmon at 9.75 eV.", "Up to 8 eV, the mean ε₂ of the transitions between bands has local peaks of 31 at 2.2 eV and 4.0 at 7.6 eV. It is already over 1 at 0.3 eV, the lowest energy that is looked at, so no onset is given. A clear window, in which it stays under 1 just above the plasmon, is looked for only where the plasmon lies under 5 eV.", "The absorption of a small sphere of it in water has no strong, clear peak between 0.5 and 5 eV, but rises to 38 μm² per μm³ by 5 eV. The sphere's plasmon needs ε₁ near −3.5 and a small ε₂."]}, "run_times": {"this_property": ["r²SCAN single point with independent-particle optics (4 atoms, 16×16×16 k-mesh, 68 bands, k·p interpolation between the k-points, spin-polarised): 89 s on 4 vCPUs (AMD EPYC)."]}}